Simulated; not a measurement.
{"formula": "CoGa3", "space_group": "Pnma", "property": "orbital make-up of the electronic states", "method": {"name": "r²SCAN, with Löwdin's projections of the states", "program": "our DFT code", "known_error": "In our tests on 61 crystals, our DFT code and VASP agreed within 0.05 eV on a centre and 1 point on a share nine times in ten, but another choice of orbitals often changes a share by 10 to 60% of itself, and typically moves a centre by 0.1 eV, or by 0.3 for an early metal's d and 0.7 for a metal's p."}, "notes": ["Our DFT code projects the states on free atoms' orbitals, made orthogonal by Löwdin's method, and our own script averages over energy, so counts and shares are approximate.", "A shell's centre is the mean energy of the middle 80% of its filled states, over all its element's atoms, and its marks are the means around their 10% and 90% points. Its count includes its share of the bonds, so a formally empty shell has one too.", "Energies are from the Fermi level, and states are counted down to −12 eV, or −17 for Ga 4s and Ga 4p. A shell may have gaps between its marks, so its centre is a mean and needn't be a level. Weight in a distant band can pull a mark far out, and the centre too.", "Densities of states are of both spins, and are converged to about 5%, except beside narrow peaks and in dips. Those at the Fermi level are averaged over about 0.1 eV, so beside a steep edge they take in its tail.", "The rest of the states lies in shells that aren't named, such as most elements' outer s, or in no orbital, as between the atoms. Most metals' empty p shells aren't projected on, so their neighbours' counts and shares take in part of that weight.", "The remaining notes are on the crystal's structure and ground state.", "r²SCAN puts the magnetic metals Cr, Fe and Co too low in energy beside many of their compounds, so one that has been made can seem unstable, most of all where that element is among its competing phases."], "caution": "The crystal's structure or ground state is in some doubt; see the notes after the results.", "structure": {"cell": {"a": 6.504, "b": 7.493, "c": 4.704}, "sites": [["Co", "4c", 0.1386, 0.25, 0.0735], ["Ga", "4c", 0.5064, 0.25, 0.9173], ["Ga", "8d", 0.167, 0.5481, 0.8666]], "relaxed_in": "r²SCAN", "starting_structure": "a guess, made by putting other elements into a known structure and scaling its cell"}, "values": {"filled_shells": {"Co 3d": {"electrons_per_atom": 8.0, "centre_eV": -1.89, "lower_mark_eV": -3.6, "upper_mark_eV": -0.8}, "Ga 4s": {"electrons_per_atom": 1.1, "centre_eV": -6.56, "lower_mark_eV": -10.7, "upper_mark_eV": -2.6}, "Ga 4p": {"electrons_per_atom": 2.1, "centre_eV": -4.37, "lower_mark_eV": -9.5, "upper_mark_eV": -1.0}}, "states_at_the_fermi_level_per_eV_per_atom": 0.42, "mean_states_per_eV_per_atom_in_ranges_from_the_fermi_level": {"−1.5 to 0 eV": 0.62, "−0.3 to 0 eV": 0.49, "0 to 0.3 eV": 0.39, "0 to 1.5 eV": 0.31}, "shares_at_the_fermi_level_percent": {"Co 3d": 48, "Ga 4p": 40, "Ga 4s": 8, "the rest": 3}, "states_at_the_fermi_level_per_eV_per_atom_of_its_element": {"Co 3d": 0.81, "Ga 4s": 0.045, "Ga 4p": 0.23}}, "ground_state": {"method": "r²SCAN", "program": "our DFT code", "energy_above_hull_meV_per_atom": 53, "magnetic_order": "none"}, "notes_on_the_results": {"notes": ["Within 1.5 eV of the Fermi level the density of states, per eV and atom and averaged over about 0.1 eV, is highest (1.37) at −1.40 eV. It stays above half of that from −2.78 to −1.12 eV, which reaches beyond those 1.5 eV. Within 1.5 eV of the Fermi level it is lowest (0.21) at +1.20 eV.", "The remaining notes are on the crystal's structure and ground state.", "The crystal lies 53 meV per atom above another structure of this formula, a measured one (COD 1536084) in space group P4_2/mnm."]}, "run_times": {"this_property": ["Our DFT code, r²SCAN single point with density of states (16 atoms, 240 k-points, 1,260-point k-mesh for the density of states): 48 s on 16 vCPUs (AMD EPYC)."]}}